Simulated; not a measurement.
{"material": "amorphous HfAl₂O₅", "defect": "H in place of O", "method": "These results are calculated by density functional theory, in the hybrid HSE06 unless a key names another functional. The film is modelled by 6 periodic cells, with no surface, which were chosen from 8 for a low energy and a wide gap. First the learned potential PET-MAD-S 1.6 quenched them from the melt at about 70 K/ps, with springs to keep hot anions from pairing. r²SCAN then aged each by keeping whichever of over 100 local disturbances lowered it, and r²SCAN+rVV10 relaxed it to zero stress. Plain r²SCAN then relaxed its atoms once more. Each site is a random O atom of a cell. The film only relaxes about the defect, and isn't melted or annealed with it, so an impurity that was there during growth may be bonded otherwise. Our plane-wave PAW DFT code relaxed each charge at fixed volume and spin, first in r²SCAN (500 eV) from distorted starts and from the neighbouring charges' structures, and then in HSE06 (450 eV) from the best of those, at the k-point (¼, ¼, ¼), with Γ too for the band edges. Spin–orbit coupling and zero-point motion are left out. Charged cells have Kumagai and Oba's correction, and vertical levels that of Gake et al., both in our own code, with the film's dielectric constants from perturbation theory in r²SCAN, at Γ in one to three of its cells. A carrier that is trapped away from the defect gets a point charge of its own, even in a neutral cell. Where such a neutral has one pair and no spin, the defect's point charge is shifted by the dipole of the ions' moves. With a distant carrier the correction is rough, and can be off by more than the error stated below.", "known_error": "In our tests, mostly on vacancies, H and main-group guests in oxides and nitrides, a site's thermodynamic level in HSE06 moved by 0.05 eV in VASP at the same structures (root mean square), by 0.2 in a cell four times as large, and by 0.2 with 60% more starts, which moved a mean of six sites by 0.1. Most hardly moved, and a few by 1 eV or more. Those starts moved HSE06's vertical levels by 0.4 eV, and formation energies in both HSE06 and r²SCAN by 0.2, apart from two sites in Si₃N₄. Where we compared them, HSE06's gaps of such cells lay from about 1.5 eV under measured ones (SiO₂ and AlN) to about 1 over (Nb₂O₅), so whether a level near an edge is in a real film's gap isn't settled.", "check_against_measurements": "In HSE06, eleven vertical levels in amorphous oxides were 0.9 eV from measured absorption, photoemission and detrapping energies (root mean square), which misses our bar of 0.6, though an absorption also has the attraction that these leave out. The error in a change was 1.2 eV, against 2.1 for predicting none. HSE06's thermodynamic levels in two silicate glasses failed against redox potentials in melts: under 80% of pairs were in order, and changes were worse than predicting none. A melt compensates each charge and these cells don't, and the errors follow the defect's charge, by about 1 eV for each unit.", "definitions": "A level is the Fermi level at which two relaxed charges are equal in energy, whatever barrier lies between them. A vertical level keeps the atoms of its first charge, and has no attraction between electron and hole. Each method's edges are its own highest filled and lowest empty levels of the same cell with nothing added. They can be tail states, and they and the film's own traps can lie on the miscoordinated atoms that a fast quench leaves. U is the level at which a charge gains an electron less that at which it loses one. It is given only at sites where every carrier is on or beside the defect, so its mean needn't be the difference of the mean levels. A carrier counts as spread if under about half of it lies in a sphere of 15 atoms' volume. So small a cell can't hold a shallow, hydrogen-like state. A state with no unpaired electron is spin-restricted. Each method has its own state of each charge, which is the lowest that it found before any correction, except that one with a spread carrier has to be 0.7 eV lower to count, and one with a carrier trapped elsewhere 0.5 eV. Charges that weren't tried can be lower, as the film itself can trap further carriers. A bond is any contact within 0.45 Å of the covalent radii's sum that no third atom bridges at over 80°. But two cations, or two anions, that have two N or O neighbours in common count as bonded only if they share a filled orbital near the gap. Formation energies have the Fermi level at the method's own valence edge, and exchange atoms with H₂ molecules and O₂ molecules. They leave out what the glass itself gained, where undoing the defect shows a gain. An atom's spin or share is that in its Voronoi cell. Where a state lists contacts between the film's cations, two that have an N or O neighbour in common appear only if they share a filled orbital near the gap. A real bond can be missing from that list.", "charges_tried": ["+1", "0", "−1"], "site": "2 of 6", "place_angstrom": [7.01, 5.95, 2.56], "bonds_of_the_O_that_was_there_in_r2scan": "Al at 1.83, Al at 1.83, Al at 1.94 Å", "the_host_cells_atoms_by_number_of_bonds_in_r2scan": {"Al": {"4": 13, "5": 8, "6": 7}, "Hf": {"6": 6, "7": 7, "8": 1}, "O": {"2": 2, "3": 49, "4": 19}}, "structure_before_relaxing_made_from_the_r2scan_host": {"lattice_angstrom": [[10.732, -0.236, -0.228], [-0.23, 10.615, 0.02], [-0.227, 0.023, 10.949]], "positions_angstrom": {"Al1": [4.7, 9.43, 9.65], "Al2": [2.92, 1.14, 8.83], "Al3": [5.49, 3.4, 0.52], "Al4": [5.31, 6.59, 3.25], "Al5": [2.24, 4.52, 8.93], "Al6": [5.73, 9.26, 7.14], "Al7": [6.22, 8.2, 0.74], "Al8": [2.58, 7.55, 4.81], "Al9": [5.25, 9.54, 4.17], "Al10": [9.05, 7.23, 0.06], "Al11": [7.95, 2.32, 3.15], "Al12": [4.5, 2.11, 3.25], "Al13": [7.86, 7.38, 3.32], "Al14": [5.04, 6.18, 6.59], "Al15": [5.91, 1.43, 9.15], "Al16": [9.43, 2.27, 7.7], "Al17": [-0.6, 1.37, 5.15], "Al18": [4.65, 0.27, 1.13], "Al19": [2.67, 4.89, 3.55], "Al20": [5.08, 3.78, 8.22], "Al21": [10.55, 3.86, 3.59], "Al22": [0.62, 2.43, 10.45], "Al23": [8.09, 4.91, 1.52], "Al24": [1.06, 1.83, 2.57], "Al25": [8.66, 4.99, 9.36], "Al26": [5.43, 4.01, 4.84], "Al27": [6.66, 6.83, 8.88], "Al28": [0.74, 5.28, 6.14], "Hf29": [8.53, -0.19, 9.1], "Hf30": [0.55, 10.45, 7.16], "Hf31": [2.9, 3.01, 6.3], "Hf32": [6.69, 1.67, 5.87], "Hf33": [3.79, 6.57, 0.07], "Hf34": [2.6, 7.97, 8.03], "Hf35": [10.46, 7.96, 4.89], "Hf36": [9.47, 9.7, 1.72], "Hf37": [1.23, 9.52, 10.48], "Hf38": [2.37, 10.08, 3.18], "Hf39": [0.43, 5.35, 0.76], "Hf40": [8.85, 2.06, 0.38], "Hf41": [9.8, 7.6, 8.19], "Hf42": [8.47, 5.2, 6.17], "O43": [7.37, 1.32, 10.04], "O44": [5.61, 3.12, 9.79], "O45": [8.56, 1.0, 2.12], "O46": [9.34, 3.96, -0.15], "O47": [6.26, 10.12, 8.63], "O48": [1.96, 6.53, 0.77], "O49": [9.52, 6.05, 1.44], "O50": [4.96, 7.33, 1.59], "O51": [9.13, 8.64, 3.42], "O52": [10.24, 9.81, 8.72], "O53": [1.07, 6.51, 4.94], "O54": [5.51, 7.72, 10.0], "O55": [2.69, 1.59, 3.19], "O56": [4.2, 3.96, 3.42], "O57": [10.38, 6.22, 6.79], "O58": [1.9, 4.11, 4.96], "O59": [4.45, 4.78, 0.48], "O60": [4.18, 9.16, 7.9], "O61": [0.35, -0.11, 5.1], "O62": [10.02, 4.21, 5.24], "O63": [8.95, 3.92, 7.9], "O64": [4.89, 0.15, 2.99], "O65": [1.16, 4.1, 10.24], "O66": [5.64, 5.45, 8.22], "O67": [8.44, 1.53, 4.71], "O68": [5.61, 9.82, 0.44], "O69": [3.46, 6.46, 3.61], "O70": [-0.24, 8.7, 0.62], "O71": [1.09, 4.65, 2.64], "O72": [3.33, 3.12, 8.55], "O73": [2.4, 1.25, 7.08], "O74": [1.44, 8.68, 6.45], "O75": [8.18, 8.29, 9.41], "O76": [8.15, 6.2, 7.97], "O77": [7.16, 3.35, 1.19], "O78": [6.3, 2.51, 3.73], "O79": [7.91, 8.2, 1.21], "O80": [7.03, 3.76, 5.82], "O81": [9.57, 8.8, 6.56], "O82": [0.73, 0.12, 2.37], "O83": [0.29, 2.5, 1.15], "O84": [4.73, 2.02, 1.36], "O85": [9.45, 0.06, -0.01], "O86": [5.92, 10.25, 5.67], "O87": [3.42, 6.95, 6.39], "O88": [2.99, 6.09, 9.05], "O89": [5.65, 2.14, 7.56], "O90": [9.93, 6.18, 9.88], "O91": [-0.16, 1.77, 6.82], "O92": [1.49, 4.33, 7.38], "O93": [4.53, 2.18, 5.2], "O94": [6.24, 8.18, 3.67], "O95": [9.89, 1.83, 9.33], "O96": [4.4, 0.63, 9.7], "O97": [8.98, 3.76, 2.75], "O98": [2.82, 10.04, 1.22], "O99": [1.99, 10.06, 8.61], "O100": [8.11, 1.12, 7.39], "O101": [6.15, 7.59, 7.14], "O102": [7.46, 5.95, 10.43], "O103": [1.76, 1.18, 10.21], "O104": [3.13, 8.56, 10.18], "O105": [1.31, 8.53, 3.74], "O106": [0.9, 7.92, 9.18], "O107": [0.13, 2.37, 3.92], "O108": [3.63, 9.02, 4.52], "O109": [5.69, 5.81, 4.9], "O110": [8.69, 6.62, 4.74], "O111": [4.43, 4.34, 6.48], "H112": [7.01, 5.95, 2.56]}}, "gap_in_hse06_ev": 5.89, "gap_in_r2scan_ev": 4.81, "levels": [{"charges": "+1/0", "above_valence_edge_in_hse06_ev": 5.33, "below_conduction_edge_in_hse06_ev": 0.56, "above_valence_edge_in_r2scan_ev": 4.42, "notes_on_hse06": ["Here a carrier lies mainly on the film's atoms beyond the defect's first neighbours at charge 0, in a trap that the film has anyway or that the defect made."]}, {"charges": "0/−1", "above_valence_edge_in_hse06_ev": null, "below_conduction_edge_in_hse06_ev": null, "notes_on_hse06": ["Here there is no value, as our model of point charges can't reliably place the carriers of charge −1."]}, {"charges": "+1/−1", "above_valence_edge_in_hse06_ev": null, "below_conduction_edge_in_hse06_ev": null, "notes_on_hse06": ["Here there is no value, as our model of point charges can't reliably place the carriers of charge −1."]}], "states_in_hse06": [{"charge": "+1", "unpaired_electrons": 0, "lowest_of_the_charges_tried_at_fermi_levels": "unknown, as one charge has no reliable energy", "formation_energy_in_hse06_ev": 1.01, "formation_energy_in_r2scan_ev": 2.07, "correction_included_in_hse06_ev": 0.05, "bonds_of_the_added_H": "Al at 1.76, Al at 1.85 Å", "unpaired_electrons_tried_in_either_method": [0], "starts": {"HSE06": 1, "r²SCAN": 7}, "largest_force_ev_per_angstrom": 0.026, "relaxed_positions_of_atoms_that_moved_over_0.15_angstrom": {"Al4": [4.87, 7.08, 3.48], "Al9": [5.41, 9.62, 4.11], "Al23": [8.28, 4.83, 1.29], "O61": [0.19, -0.12, 5.17], "O69": [3.21, 6.41, 3.59], "O94": [6.38, 8.26, 3.57], "O105": [1.41, 8.66, 3.9], "O108": [3.93, 8.67, 4.22], "O109": [5.54, 5.97, 4.79], "H112": [7.33, 5.91, 2.45]}}, {"charge": "0", "unpaired_electrons": 1, "carriers": "some trapped elsewhere in the film", "lowest_of_the_charges_tried_at_fermi_levels": "unknown, as one charge has no reliable energy", "formation_energy_in_hse06_ev": 6.34, "formation_energy_in_r2scan_ev": 6.49, "correction_included_in_hse06_ev": 0.07, "bonds_of_the_added_H": "Al at 1.76, Al at 1.82 Å", "atoms_with_most_spin": [{"atom": "Hf38", "spin": 0.53, "from_the_added_atom_angstrom": 6.5, "bonds": "O at 1.95, O at 2.12, O at 2.15, O at 2.20, O at 2.27, O at 2.37 Å"}], "other_minima": [{"uncorrected_energy_over_this_in_hse06_ev": 0.62, "unpaired_electrons": 1, "carriers": "on or beside the defect"}], "unpaired_electrons_tried_in_either_method": [1], "starts": {"HSE06": 4, "r²SCAN": 11}, "largest_force_ev_per_angstrom": 0.029, "relaxed_positions_of_atoms_that_moved_over_0.15_angstrom": {"Al4": [4.86, 7.06, 3.46], "Al8": [2.46, 7.42, 4.81], "Al9": [5.42, 9.58, 4.12], "Al13": [7.94, 7.33, 3.17], "Al19": [2.6, 4.75, 3.47], "Al23": [8.28, 4.83, 1.26], "Al26": [5.38, 4.13, 4.77], "Hf30": [0.61, 10.61, 7.2], "Hf34": [2.51, 8.01, 8.14], "Hf35": [10.27, 7.96, 5.04], "Hf37": [1.34, 9.55, 10.61], "Hf38": [2.49, 10.07, 3.3], "O52": [10.14, 9.85, 8.49], "O53": [0.9, 6.53, 4.98], "O55": [2.73, 1.64, 3.05], "O57": [10.32, 6.06, 6.87], "O61": [-0.06, -0.19, 5.36], "O69": [3.18, 6.37, 3.55], "O74": [0.97, 8.6, 6.88], "O80": [6.93, 3.89, 5.79], "O81": [9.04, 8.42, 6.54], "O82": [0.79, 0.04, 2.52], "O83": [0.26, 2.34, 1.15], "O87": [3.29, 7.03, 6.4], "O94": [6.4, 8.23, 3.54], "O105": [1.42, 8.76, 4.27], "O106": [0.9, 7.98, 9.4], "O108": [3.97, 8.58, 4.15], "O109": [5.48, 5.97, 4.81], "O110": [8.6, 6.49, 4.62], "H112": [7.31, 5.88, 2.39]}}, {"charge": "−1", "unpaired_electrons": 0, "carriers": "some trapped elsewhere in the film", "lowest_of_the_charges_tried_at_fermi_levels": "unknown, as one charge has no reliable energy", "bonds_of_the_added_H": "Al at 1.76, Al at 1.85 Å", "trapped_pairs": [{"what": "a pair of electrons", "mainly_on": [{"atom": "Al13", "share": 0.27, "from_the_added_atom_angstrom": 1.8, "bonds": "H at 1.76, O at 1.87, O at 1.90, O at 2.04 Å"}, {"atom": "Hf35", "share": 0.18, "from_the_added_atom_angstrom": 4.2, "bonds": "O at 2.01, O at 2.13, O at 2.13, O at 2.14, O at 2.20, O at 2.63, O at 2.86 Å"}, {"atom": "Hf36", "share": 0.17, "from_the_added_atom_angstrom": 4.4, "bonds": "O at 2.00, O at 2.06, O at 2.12, O at 2.20, O at 2.36, O at 2.44 Å"}]}], "unpaired_electrons_tried_in_either_method": [0, 2], "starts": {"HSE06": 1, "r²SCAN": 24}, "largest_force_ev_per_angstrom": 0.013, "relaxed_positions_of_atoms_that_moved_over_0.15_angstrom": {"Al2": [3.03, 1.31, 9.03], "Al3": [5.63, 3.32, 0.27], "Al4": [4.77, 7.14, 3.5], "Al8": [2.38, 7.63, 4.95], "Al9": [5.39, 9.66, 4.13], "Al10": [9.24, 7.31, 0.1], "Al11": [7.79, 2.52, 3.05], "Al12": [4.46, 2.27, 3.09], "Al13": [7.97, 7.39, 3.14], "Al15": [6.17, 1.38, 8.91], "Al16": [9.29, 2.19, 7.62], "Al17": [-0.95, 1.26, 4.95], "Al19": [2.49, 4.91, 3.5], "Al20": [4.96, 3.69, 8.15], "Al23": [8.24, 4.85, 1.2], "Al26": [5.29, 4.22, 4.74], "Al27": [6.55, 6.66, 8.9], "Hf29": [8.66, -0.29, 9.32], "Hf30": [0.79, 10.54, 7.09], "Hf31": [2.7, 2.68, 5.94], "Hf32": [6.44, 1.81, 5.8], "Hf35": [10.23, 7.96, 4.73], "Hf36": [9.56, 9.67, 2.05], "Hf37": [1.32, 9.59, 10.59], "Hf38": [2.37, 10.33, 3.43], "O43": [7.36, 1.13, 10.17], "O44": [5.96, 3.1, 9.55], "O45": [8.43, 1.07, 2.19], "O47": [6.4, 10.0, 8.63], "O48": [2.09, 6.3, 0.8], "O51": [9.67, 10.01, 4.13], "O53": [0.87, 6.58, 4.99], "O55": [2.7, 1.82, 2.91], "O56": [4.02, 4.05, 3.42], "O57": [10.33, 6.12, 6.91], "O58": [1.67, 4.09, 4.87], "O59": [4.69, 4.77, 0.29], "O61": [1.98, 0.69, 5.23], "O65": [1.05, 4.04, 10.1], "O66": [5.47, 5.4, 8.16], "O67": [8.18, 1.73, 4.68], "O69": [3.09, 6.52, 3.65], "O70": [-0.09, 8.72, 0.76], "O71": [0.99, 4.55, 2.58], "O72": [3.43, 3.2, 8.97], "O73": [2.11, 1.66, 7.54], "O74": [1.59, 8.75, 6.45], "O75": [8.37, 8.28, 9.55], "O78": [6.17, 2.86, 3.67], "O80": [6.84, 3.94, 5.86], "O81": [9.75, 8.81, 6.48], "O84": [4.84, 2.05, 1.25], "O85": [9.52, -0.02, 0.2], "O89": [5.26, 1.99, 7.46], "O91": [-0.48, 1.48, 6.66], "O93": [4.44, 2.04, 5.04], "O94": [6.35, 8.3, 3.51], "O95": [9.83, 1.71, 9.25], "O96": [4.56, 0.65, 9.71], "O100": [7.71, 1.42, 7.51], "O105": [1.27, 8.75, 3.92], "O107": [-0.01, 2.3, 3.87], "O108": [3.88, 8.74, 4.28], "O109": [5.44, 6.01, 4.8], "O110": [8.52, 6.67, 4.77], "O111": [4.25, 4.24, 6.34], "H112": [7.33, 5.93, 2.39]}}]}